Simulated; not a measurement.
{"formula": "Ge3N4", "space_group": "P6_3/m", "property": "core-level shift in X-ray photoemission", "of": {"line": "Ge 3d", "reference": "germanium, in space group 227"}, "method": {"name": "r²SCAN without spin–orbit coupling, with a core electron taken out of one atom in a supercell of 126 atoms, and the valence electrons relaxed (ΔSCF). Our own script subtracts the reference crystal's result", "program": "VASP 6.6.1, with our DFT code and pydefect 0.10.1 for a charged supercell's images", "known_error": "In our tests on 31 lines of mostly covalent crystals with a gap and no oxygen or halogen, it missed the measured shifts by 0.3 eV on average, usually too high, and by about 0.9 in diamond, AlN and ZnS, while in ionic oxides most shifts were about 1 eV too high."}, "notes": ["The hole leaves the supercell charged. The screening part includes a correction of +0.36 eV for its periodic images, with the electrons' permittivity of 4.7 to 4.9 that our DFT code gives in r²SCAN.", "Counted from the valence band's top, as the known error's measurements of such crystals are too, a shift tells as much of that top as of the atom's charge. Counted from the Fermi level, as most spectra are, the line would lie higher by up to that top's real distance from the conduction band. The top is r²SCAN's, whose error differs between kinds of state, so a small shift between two crystals with unlike tops may be the functional's.", "The reference is counted from its valence band's top, so the shift is higher than it would be from its Fermi level, by up to its gap. The reference's hole is corrected for its periodic images, and that is subtracted with it.", "A positive shift is a higher binding energy than the reference's. The initial-state part is from the level's depth in the ground state, and the screening part is positive where the hole is screened less well than in the reference. Satellites, vibrations and surfaces are left out.", "The level's depth is from the crystal's own cell, and the screening part from two runs of the supercell with the same settings, with the hole and without. There the hole's atom is a species of its own, and the others may have softer PAW files.", "The reference was calculated at its measured structure.", "The remaining notes are on the crystal's structure and ground state.", "The gap in r²SCAN is typically 20 to 30% too narrow, by our tests."], "structure": {"cell": {"a": 8.044, "c": 3.08}, "sites": [["Ge", "6h", 0.1714, 0.4063, 0.25], ["N", "2c", "1/3", "2/3", 0.25], ["N", "6h", 0.3306, 0.3028, 0.25]], "relaxed_in": "r²SCAN", "starting_structure": "a calculated one from the Materials Project"}, "values": {"binding_energy_from_the_valence_band_top_eV": 29.41, "binding_energy_shift_eV": 0.05, "initial_state_part_eV": -0.73, "screening_part_eV": 0.78, "counted_from": "the valence band's top", "reference_counted_from": "the valence band's top"}, "ground_state": {"method": "r²SCAN", "program": "our DFT code", "energy_above_hull_meV_per_atom": 0, "magnetic_order": "none"}, "run_times": {"this_property": ["Our DFT code, r²SCAN DFPT permittivity and Born charges with their ground state (14 atoms, 160 k-points, 160-point k-mesh for the density and further k-points of its own for the field's response): 12 s on 16 vCPUs (AMD EPYC).", "Our DFT code, r²SCAN DFPT permittivity and Born charges with their ground state (2 atoms, 9×9×9 k-mesh, 9×9×9 k-mesh for the density and further k-points of its own for the field's response): 6 s on 4 vCPUs (AMD EPYC).", "pydefect, image-charge correction, 2 runs: 1 to 3 s each on 4 vCPUs (AMD EPYC).", "Its runs, timed or not, include those on its reference."]}}